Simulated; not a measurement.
{"material": "amorphous Sn₅₃Ga₂₅In₂₂ oxide", "nominal_atomic_percent": {"Ga": 9.04, "In": 7.96, "O": 63.83, "Sn": 19.17}, "how_its_cells_were_made": "The learned potential PET-MAD-S 1.6 cooled 6 melts of about 100 atoms (starting temperature 3500 to 4400 K) at 78 to 97 K/ps, with its pressure corrected to DFT's, to 45% of their starting temperature, and then to 300 K in a few ps. VASP, in r²SCAN+rVV10 without spin, then relaxed each glass's atoms and volume at 0 K. Springs kept the hot anions from pairing. So fast a quench leaves more disorder than a real glass has, and the composition may really crystallise or unmix.", "cell": "Number 3 of 6. One cell's values scatter about the glass's.", "atoms_in_the_cell": {"Ga": 9, "In": 7, "O": 62, "Sn": 19}, "structure": {"method": "A learned potential's quench, last relaxed in r²SCAN+rVV10 by our DFT code.", "cubic_cell_side_angstrom": 10.625, "positions_angstrom": {"Ga": [[0.6, 0.87, 10.55], [8.14, 8.68, 4.06], [0.06, 7.57, 3.59], [5.87, 6.07, 7.21], [0.65, 3.9, 8.69], [3.9, 6.66, 4.91], [8.45, 1.09, 8.71], [5.39, 9.09, 5.61], [3.46, 10.55, 8.95]], "In": [[4.81, 1.89, 7.04], [10.4, 9.21, 8.19], [3.22, 3.27, 10.27], [8.84, 6.44, 9.56], [8.91, 9.16, 0.65], [4.15, 1.64, 3.72], [1.64, 10.43, 3.05]], "O": [[4.87, 3.63, 3.03], [10.3, 4.94, 10.1], [3.81, 3.07, 5.45], [8.63, 2.83, 9.35], [3.45, 0.12, 7.14], [7.56, 2.65, 1.51], [4.12, 1.69, 9.08], [0.02, 1.17, 3.63], [9.17, 8.22, 2.57], [8.44, 2.61, 4.17], [6.02, 10.52, 6.63], [5.93, 4.08, 6.87], [2.48, 1.67, 2.29], [6.9, 0.39, 9.62], [1.34, 8.75, 4.33], [0.87, 3.38, 4.54], [8.39, 10.18, 7.53], [7.35, 5.57, 8.33], [5.17, 0.57, 2.06], [3.6, 5.6, 6.61], [9.5, 7.4, 7.83], [1.27, 2.47, 9.86], [1.43, 2.94, 7.08], [4.04, 7.32, 3.14], [9.88, 4.53, 7.57], [10.01, 4.24, 2.26], [9.33, 1.93, 6.58], [4.27, 10.18, 4.29], [6.02, 1.99, 5.02], [1.19, 5.95, 6.64], [8.26, 10.56, 4.29], [5.86, 8.42, 1.14], [2.82, 7.31, 10.3], [4.81, 9.25, 9.25], [4.63, 5.73, 0.96], [7.07, 2.0, 7.55], [2.71, 5.42, 4.11], [10.39, 5.84, 4.3], [6.33, 7.94, 6.94], [2.23, 4.22, 1.43], [2.18, 0.76, 4.92], [10.42, 8.08, 10.2], [6.33, 8.61, 4.05], [9.4, 7.97, 5.17], [4.71, 6.47, 8.69], [1.91, 10.24, 9.87], [7.87, 0.08, 1.51], [2.31, 4.76, 9.0], [5.63, 6.05, 5.23], [0.35, 10.1, 1.35], [1.21, 7.14, 2.03], [3.77, 8.21, 5.91], [0.54, 10.45, 6.7], [7.61, 8.2, 9.81], [9.79, 0.14, 9.62], [7.07, 4.93, 3.3], [2.98, 9.41, 1.72], [5.27, 3.05, 0.31], [10.21, 2.02, 1.2], [7.7, 5.18, 0.53], [1.82, 8.37, 7.76], [8.26, 4.98, 5.74]], "Sn": [[1.53, 8.59, 0.54], [9.11, 3.7, 0.48], [9.84, 6.26, 6.29], [7.98, 3.84, 7.54], [5.73, 4.08, 4.82], [6.7, 9.32, 8.34], [6.28, 1.27, 0.63], [4.87, 7.48, 10.38], [7.66, 0.99, 5.85], [0.52, 1.64, 5.75], [8.92, 4.52, 3.9], [2.25, 9.56, 6.03], [8.84, 1.26, 2.77], [4.82, 9.17, 2.63], [2.65, 6.56, 8.13], [6.11, 4.42, 1.57], [1.02, 2.99, 2.54], [2.88, 5.97, 2.16], [2.2, 4.34, 5.8]]}}, "density": {"method": "The volume that VASP's r²SCAN+rVV10 gave after the learned potential's quench.", "known_error": "It was 4% from the measured density (root mean square) in 45 oxide glasses and dense films.", "g_per_cm3": 6.48}, "thermal_conductivity": {"method": "Calculated by the harmonic theory of Allen and Feldman, in r²SCAN+rVV10 without spin, by our plane-wave PAW DFT code. That relaxed the cell's atoms again at its volume, to 0.003 eV/Å, and found its force constants by perturbation theory, at 500 eV and Γ. They were interpolated to 4×4×4 wavevectors, with the long-ranged forces of the Born charges. A mode's diffusivity sums its couplings to the others by the heat flux, and we gave that sum's delta function a Gaussian's standard deviation of 1.1 meV, which is four spacings of the lower half of the modes. The modes have Bose–Einstein statistics, and the structure is frozen at every temperature. Anharmonicity, the long free paths of sound waves, any electrons' heat and a film's interfaces are left out.", "known_error": "It usually reads low, and it failed its check on films. For about 55 bulk oxide glasses at room temperature, it gave a median 0.8 of the measured value, and 0.65 to 1.1 for eight in ten. About a quarter of those were measured as diffusivities, which we multiplied by our own heat capacities. For 19 oxide and nitride films the median was 0.8 too, but that range was 0.5 to 1.6, and it predicted the changes between one laboratory's films no better than assuming none. In–Zn and In–Ga–Zn oxides read 0.45 to 0.75, and no oxide of Hf or Zr could be checked. Other temperatures are nearly unchecked, and the cold values can be much lower still, as Si₃N₄'s was at 100 K.", "at_300_k_w_per_m_k": 0.869, "along_x_y_and_z_at_300_k_w_per_m_k": [0.851, 0.883, 0.874], "by_temperature_w_per_m_k": {"100 K": 0.458, "150 K": 0.618, "200 K": 0.732, "250 K": 0.813, "300 K": 0.869, "400 K": 0.939, "500 K": 0.978, "600 K": 1.0}}, "dielectric_response": {"method": "Perturbation theory in r²SCAN+rVV10 by our DFT code, on a shifted 2×2×2 mesh, with the ions' part from the harmonic modes at Γ. One soft mode can dominate that part in a cell.", "known_error": "These weren't themselves checked against measurements. In 356 oxide cells both constants were a median 2% above those of a method in VASP, whose static constant erred by about 25% against measured oxides. That one was 1.6 to 1.8 times too high for five of nine films with much La or Zr, and only 0.4 to 0.6 of the four highest measured constants, those of Nb₂O₅, SrTa₂O₆, LaLuO₃ and a bismuth borate.", "electronic_dielectric_constant": 4.25, "static_dielectric_constant": 13.7, "mean_born_charges_e": {"Ga": 3.09, "In": 3.46, "O": -2.09, "Sn": 4.07}}, "run_times": ["r²SCAN+rVV10 relaxation, perturbation theory with a field and Allen–Feldman sums in our DFT code (97 atoms): 656 s on 16 vCPUs (AMD EPYC)."]}